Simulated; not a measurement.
{"formula": "RbAg2BrCl2", "space_group": "P2_1/m", "property": "band gap", "method": {"name": "HSE06, without phonons or spin–orbit coupling, but for the values that name the coupling", "program": "dft", "known_error": "In our tests on 80 compounds of Cu or Ag, HSE06 missed the measured gap by 0.35 eV on average, and was usually too narrow."}, "structure": {"cell": {"a": 7.577, "b": 5.715, "c": 8.051, "beta": 108.66}, "sites": [["Rb", "2e", 0.1525, 0.25, 0.3248], ["Ag", "4f", 0.3978, 0.0017, 0.8155], ["Br", "2e", 0.7268, 0.25, 0.9354], ["Cl", "2e", 0.0952, 0.25, 0.7142], ["Cl", "2e", 0.6105, 0.25, 0.4467]], "relaxed_in": "r²SCAN+rVV10", "starting_structure": "a calculated one from the Alexandria database"}, "values": {"band_gap_eV": 3.19, "gap_type": "direct", "valence_top_at": "Γ", "conduction_bottom_at": "Γ", "least_direct_gap_eV": 3.19, "band_gap_with_spin_orbit_eV": 3.16}, "ground_state": {"method": "r²SCAN+rVV10", "program": "dft", "energy_above_hull_meV_per_atom": 46, "band_gap_eV": 2.3, "magnetic_order": "none"}, "notes_on_the_results": {"notes": ["The gap with spin–orbit coupling is HSE06's, less the 0.03 eV that the coupling takes from the gap in r²SCAN on this structure."]}, "run_times": {"this_property": ["HSE06 single point with band energies (12 atoms, 36 k-points, bands at 7 k-points): 31 s on 16 vCPUs (Intel Xeon).", "r²SCAN single point, 2 runs (12 atoms): 8 s (36 k-points) and 22 s (120 k-points) on 4 vCPUs (Intel Xeon).", "r²SCAN single point with band energies (12 atoms, 36 k-points, bands at 75 k-points): 5 s on 16 vCPUs (AMD EPYC).", "r²SCAN single point with band energies (12 atoms, 36 k-points, bands at 13 k-points): 12 s on 4 vCPUs (Intel Xeon).", "r²SCAN+SOC single point with band energies (12 atoms, 36 k-points, with a search for the band edges over many further k-points): 11 s on 16 vCPUs (AMD EPYC).", "Together these used 15 vCPU-minutes.", "Of these, the runs added for a study of the band edges with spin–orbit coupling (methods run: r²SCAN, r²SCAN+SOC) used 7.1 vCPU-minutes.", "A calculation may also rest on runs that weren't added for it."]}}